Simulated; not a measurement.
{"step": "SiH3Cl* → SiH2Cl* + H*", "covered_by": "Si*, 16 in the cell, or 13.7 a nm²", "face": "CoSi(100)", "about": "Part of a network of reactions for the thermal atomic layer deposition of CoSi on itself. The slab was cut from the crystal at rev-vdW-DF2's lattice (a = 4.419 Å), and is 7.5 Å thick, with its lowest 50% of atoms held and Co and Si outermost. In rev-vdW-DF2 it had the lowest surface energy, by only 1 to 3%, of 29 endings of 6 low-index faces that aren't polar, each in its smallest cell, at chemical potentials midway between those of the film's equilibria with its two neighbouring solids. In rev-vdW-DF2's tests of this slab with Cl, CO and an adatom, a finer k-mesh than the energies' moved an energy of adsorption by up to 0.008 eV (0.5%), a wider cell (where the site was the same) by 0.005 eV (0.3%), and more held layers by 0.01 eV (0.7%), where the percentages are of those energies' mean size. The clean slab has no moment in rev-vdW-DF2, but r²SCAN+rVV10 has a magnetic state that is 20 meV an atom lower, which isn't used.", "method": "Plane-wave PAW DFT in our DFT code. rev-vdW-DF2 made the structures and vibrations, from starts that learned potentials proposed, and r²SCAN+rVV10, optB88-vdW and RPBE are single points on those structures. optB88-vdW is close kin to rev-vdW-DF2, so their agreement shows little. RPBE has no dispersion, so it binds large fragments too weakly, to the slab and to each other. A star marks what is adsorbed. Energies are electronic, with no zero-point energy unless they say so. PET-MAD ran with D3 dispersion. The slab is Co48Si48, with its lowest 48 atoms held, in a cell of 1.17 nm² by 27.5 Å, with a dipole correction. Its k-mesh is 2×2 shifted for structures and 3×3 for energies, which are extrapolated from a Gaussian smearing of 0.2 eV. Each energy had a search for lower electronic states. rev-vdW-DF2's also tested for a magnet, and the other methods have spin only where it found one. In a bond or a structure the slab's atoms are marked (s) and the layer's (l), and z is from the slab's highest atom under the layer alone. Atoms count as bonded within 1.22 times the sum of their covalent radii plus 0.1 Å, and hollows of different stacking aren't told apart. Wavenumbers are with the slab held still, so by the reduced mass the stretch of a bond to one of its atoms is too low, by up to about half where that atom is much the lighter. The layer is held still too, so the stretch of a heavy atom's bond to one of its light atoms can be several times too low. The layer serves as the surface. Its atoms stay near their places in the lowest arrangement found in which all touch the slab, and none of the slab's moves by over about 1.8 Å. Each energy is taken against that layer alone. Whatever the equation names is added to the whole layer. Whether such a layer would form, or last at a process's temperature, isn't tested here. Each reactant and product is at its lowest found, in a cell of its own with the whole layer. But SiH3Cl* was sought by landing the free molecule, so a lower form may lie behind a barrier. A path may pass through such a form, and the values still count from the given one.", "the_layer_alone_in_rev-vdW-DF2": {"copies_by_their_bonds": {"Si to 1 Co and 1 Si": 6, "Si to 2 Co and 1 Si": 3, "Si to 1 Co": 2, "Si to 2 Co and 2 Si": 2, "Si to 1 Si": 2, "Si to 2 Co and 3 Si": 1}, "contacts_of_bonding_length_between_copies": {"Si–Si": 22}}, "search": "The learned potential PET-MAD began 18 scans and 40 guesses with the bonds half made, and refined the lowest. DFT tried 3 of its lowest paths, and a lower one may exist. Moves between sites are taken to be faster than the step.", "known_errors": ["Against 15 barriers of small molecules on Ru, Rh, Ir and NiAl, derived from measurements (three are those of functionals that match molecular beams, one of them RPBE), the mean absolute error was 0.41 eV (46% of the mean size) in rev-vdW-DF2, 0.50 (55%) in r²SCAN+rVV10, 0.35 (39%) in optB88-vdW and 0.16 (18%) in RPBE. On average rev-vdW-DF2 put the 7 from the gas 0.56 eV (77%) too low, the 5 splittings on the surface 0.29 eV (31%) too low and the 3 recombinations 0.28 eV (22%) too high. In rev-vdW-DF2, 29 differences between them of over 0.2 eV (0.87 on average) were 58% off, and 86% had the right sign. So rev-vdW-DF2 missed our pass mark (0.2 eV and 25%, with differences under 50% off and 85% right in sign). RPBE met it. Trends between faces are barely tested. No measured case had a halogen, a precursor or a large ligand, or was on Mo or a silicide.", "That check is of clean faces. Among spectators only two values were checked, water's binding among O on Ru and CO's barrier to burning among O on Rh (with 0.44 of a layer, against the measured 0.5), and the mean absolute error was 0.18 eV (20% of the mean size) in rev-vdW-DF2, 0.33 (37%) in r²SCAN+rVV10, 0.18 (21%) in optB88-vdW and 0.27 (30%) in RPBE. These are too few for a pass.", "A lower arrangement may exist. A fragment that is no step's reactant has seldom had such a start.", "Of 161 random states and tops on covered faces, a search twice as long from another seed found one lower by over 0.1 eV for 29 (18%), by 1.12 eV at most, and only a higher one for 25. It found one for 1 of the 2 that had none.", "In 14 random cases with no spin in the narrower cells, VASP's r²SCAN+rVV10 gave the saddles' heights over their two ends within 0.008 eV of this program's on average (1.0% of their mean size), and 0.04 eV at worst."], "outcome": "The top is a saddle that was converged on DFT's forces, with a negative curvature along its mode. DFT relaxations from its two sides gave the structures before and after it. Those could stop at 0.05 eV/Å, so either may be a shelf and no true minimum.", "top_above_the_reactants_eV": {"covered": {"rev-vdW-DF2": 0.54, "r²SCAN+rVV10": 0.5, "optB88-vdW": 0.65, "RPBE": 0.78, "range": "0.28 eV, 45% of their mean size (0.15 eV without RPBE)"}, "clean": {"rev-vdW-DF2": 0.35, "r²SCAN+rVV10": 0.38, "optB88-vdW": 0.37, "RPBE": 0.35}}, "top_above_the_free_molecule_eV": {"covered": {"rev-vdW-DF2": 0.18, "r²SCAN+rVV10": 0.14, "optB88-vdW": 0.22, "RPBE": 0.95, "range": "0.81 eV, 217% of their mean size (0.08 eV without RPBE)", "signs": "agree"}, "clean": {"rev-vdW-DF2": -1.22, "r²SCAN+rVV10": -1.4, "optB88-vdW": -1.12, "RPBE": -0.39}}, "top_above_the_products_eV": {"covered": {"rev-vdW-DF2": 1.5, "r²SCAN+rVV10": 1.52, "optB88-vdW": 1.64, "RPBE": 2.0, "range": "0.50 eV, 30% of their mean size (0.14 eV without RPBE)"}, "clean": {"rev-vdW-DF2": 0.52, "r²SCAN+rVV10": 0.63, "optB88-vdW": 0.41, "RPBE": 0.43}}, "reaction_energy_eV": {"covered": {"rev-vdW-DF2": -0.96, "r²SCAN+rVV10": -1.03, "optB88-vdW": -0.99, "RPBE": -1.22, "range": "0.26 eV, 25% of their mean size (0.07 eV without RPBE)", "signs": "agree"}, "clean": {"rev-vdW-DF2": -0.18, "r²SCAN+rVV10": -0.25, "optB88-vdW": -0.03, "RPBE": -0.08}}, "rise_of_the_top_from_the_clean_face_eV": {"rev-vdW-DF2": 1.4, "r²SCAN+rVV10": 1.54, "optB88-vdW": 1.34, "RPBE": 1.34, "range": "0.20 eV, 14% of their mean size (0.20 eV without RPBE)", "signs": "agree"}, "rates": {"about": "By transition-state theory, at kT/h over the highest in free energy of the top and the two sides, with no tunnelling, diffusion or count of equivalent paths. Where two fragments meet, a constant is per site, and is to be multiplied by both coverages. The adsorbate's atoms vibrate harmonically on a rigid slab, with imaginary modes and those under 50 cm⁻¹ raised to that, which understates the entropy of what is loosely bound. They leave out the layer's own vibrations and the entropy of its arrangements.", "°C": [200, 300, 400], "forward": {"rev-vdW-DF2_zero_point_change_to_the_top_eV": -0.08, "rev-vdW-DF2_prefactor_over_the_top_at_300_°C_per_s": "1.1e+11", "log10_rate_constant_per_s": {"rev-vdW-DF2": [6.1, 7.0, 7.6], "r²SCAN+rVV10": [6.6, 7.4, 7.9], "optB88-vdW": [4.9, 6.0, 6.7], "RPBE": [3.6, 4.9, 5.8], "range": [3.0, 2.5, 2.1], "range_without_RPBE": [1.7, 1.4, 1.2]}}, "backward": {"rev-vdW-DF2_zero_point_change_to_the_top_eV": -0.07, "rev-vdW-DF2_prefactor_over_the_top_at_300_°C_per_s": "1.4e+12", "log10_rate_constant_per_s": {"rev-vdW-DF2": [-3.2, -0.5, 1.4], "r²SCAN+rVV10": [-3.4, -0.6, 1.3], "optB88-vdW": [-4.6, -1.6, 0.4], "RPBE": [-8.4, -4.8, -2.3], "range": [5.2, 4.3, 3.7], "range_without_RPBE": [1.4, 1.1, 1.0]}}, "from_the_gas": {"about": "Of an ideal gas that is trapped at every collision, and then either leaves or takes this step, on 15 sites a nm².", "collisions_per_site_and_s_at_10_Pa": [9900.0, 9000.0, 8300.0], "log10_chance_per_collision": {"rev-vdW-DF2": [-5.5, -5.1, -4.8], "r²SCAN+rVV10": [-5.1, -4.8, -4.5], "optB88-vdW": [-5.9, -5.4, -5.1], "RPBE": [-13.7, -11.9, -10.6], "range": [8.6, 7.1, 6.1], "range_without_RPBE": [0.8, 0.6, 0.6]}}}, "in_rev-vdW-DF2": {"apart": {"SiH3Cl*": "no bond to the slab", "H*": "H to 1 Si", "SiH2Cl*": "Si to 1 Si"}, "along_the_path": {"before": {"eV_against_the_top_on_the_structures_mesh": -0.53, "parting_Si1–H2_Å": 1.49, "bonded": "no bond to the slab"}, "top": {"eV_against_the_top_on_the_structures_mesh": 0.0, "parting_Si1–H2_Å": 1.77, "bonded": "Si to 1 Si; H to 1 Si"}, "after": {"eV_against_the_top_on_the_structures_mesh": -1.08, "parting_Si1–H2_Å": 4.5, "bonded": "Si to 1 Si; H to 1 Si"}}, "at_the_top": {"bonds_to_the_slab_Å": {"Si1–Si(l)": [2.48], "H2–Si(l)": [1.74]}, "own_bonds_Å": {"Si1–H2": 1.77, "Si1–H3": 1.5, "Si1–H4": 1.5, "Si1–Cl5": 2.13}, "bader_charge_e": -0.36, "bader_charges_e": {"Si1": 2.17, "H2": -0.52, "H3": -0.63, "H4": -0.64, "Cl5": -0.74}, "work_function_eV": {"the_layer_alone": 4.54, "with_it": 4.86}, "wavenumbers_cm-1": "90i 55 80 133 214 358 404 434 666 800 828 885 1116 2063 2126", "structure_Å": "Si1 0.00 0.00 3.39; H2 -1.42 -0.77 2.68; H3 0.43 -1.23 4.12; H4 1.08 1.04 3.53; Cl5 -1.46 1.01 4.58; Si(l) 0.56 -0.50 1.03; Si(l) -2.67 -1.87 2.19"}}, "notes": ["SiH3Cl* is bound differently on the clean face (Si to 1 Co; H to 1 Co; Cl to 1 Co), so the two faces' values are of unlike states.", "SiH3Cl* is taken as it lands from the gas, with no full bond from its Si to the slab. A form with one may be much lower, and may be the one in which it lands on another face.", "In RPBE the reactant lies above the free molecule at this structure, so barriers and rates from that state mean little there."], "doubts": ["Some of these results are doubtful; see the notes after them."], "notes_on_the_results": {"doubts": ["On PET-MAD 18 of 40 starts of SiH3Cl* on the clean face broke up, so it may split as it lands. Its state is only the lowest that stayed whole."]}, "run_times": ["a search for a fragment's layers with the learned potential PET-MAD (120 atoms): 4,148 s on 16 vCPUs (AMD EPYC).", "anneals by molecular dynamics, and relaxations with a learned potential, and not DFT (112 atoms): 157 s on one shared H100.", "relaxations with a learned potential, and not DFT (112 atoms): 2 s on one shared H100.", "rev-vdW-DF2 relaxation of a slab in our DFT code, 5 runs (112 atoms): 84 to 293 s each on 16 vCPUs (AMD EPYC, Intel Xeon).", "rev-vdW-DF2 single point on a slab in our DFT code, with a search for lower electronic states, 4 runs (112 to 117 atoms): 28 to 774 s each on 16 vCPUs (AMD EPYC, Intel Xeon).", "a search for a fragment's poses with the learned potential PET-MAD (117 atoms): 401 s on 16 vCPUs (AMD EPYC).", "a search for a step's saddles with the learned potential PET-MAD (117 atoms): 1,450 s on 16 vCPUs (AMD EPYC).", "rev-vdW-DF2 search for a saddle and its ends in our DFT code, with the learned potential PET-MAD choosing the steps (117 atoms): 1,324 s on 16 vCPUs (Intel Xeon).", "r²SCAN+rVV10 single point on a slab in our DFT code, with a search for lower electronic states, 2 runs (112 to 117 atoms): 185 to 271 s each on 16 vCPUs (AMD EPYC, Intel Xeon).", "optB88-vdW single point on a slab in our DFT code, with a search for lower electronic states, 2 runs (112 to 117 atoms): 52 to 203 s each on 16 vCPUs (AMD EPYC, Intel Xeon).", "RPBE single point on a slab in our DFT code, with a search for lower electronic states, 2 runs (112 to 117 atoms): 59 to 97 s each on 16 vCPUs (AMD EPYC).", "rev-vdW-DF2 force constants of an adsorbate by finite differences in our DFT code (117 atoms): 1,185 s on 16 vCPUs (Intel Xeon)."]}